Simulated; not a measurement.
{"formula": "Ba2Pt4ZnIn3", "space_group": "P-4m2", "property": "electric field gradients and quadrupole couplings", "method": {"name": "r²SCAN", "program": "dft", "known_error": "These runs use's own PAW data, which differ from the ground state's."}, "notes": ["The gradients are for atoms at rest. Vzz is the tensor's principal value of largest size. A coupling is the size of eQVzz/h, for the isotope's tabulated quadrupole moment Q (Stone, IAEA, INDC(NDS)-0833, 2021). A site's number counts its element's sites in the structure's order.", "Spin–orbit coupling is left out, which can move the gradients at and beside Pt and In. In our tests it moved some heavy elements' by next to nothing, and Bi's in Bi₂Se₃ by over half."], "caution": "Some of these results are doubtful; see the notes after them.", "values": {"sites": {"Ba": {"Vzz_1e21_V_per_m2": -1.83, "asymmetry": 0.92, "isotope": "137Ba", "quadrupole_coupling_size_MHz": 10.4, "highest_NQR_line_MHz": 5.9}, "Pt1": {"Vzz_1e21_V_per_m2": 17.9, "asymmetry": 0.0, "Vzz_axis": "along c"}, "Pt2": {"Vzz_1e21_V_per_m2": 19.3, "asymmetry": 0.0, "Vzz_axis": "along c"}, "Pt3": {"Vzz_1e21_V_per_m2": -10.9, "asymmetry": 0.44, "Vzz_axis": "along c (towards a neighbouring In)"}, "Zn": {"Vzz_1e21_V_per_m2": 3.81, "asymmetry": 0.0, "isotope": "67Zn", "quadrupole_coupling_size_MHz": 11.2, "highest_NQR_line_MHz": 3.37}, "In1": {"Vzz_1e21_V_per_m2": 5.36, "asymmetry": 0.0, "isotope": "115In", "quadrupole_coupling_size_MHz": 100.0, "highest_NQR_line_MHz": 16.7}, "In2": {"Vzz_1e21_V_per_m2": -5.47, "asymmetry": 0.1, "isotope": "115In", "quadrupole_coupling_size_MHz": 102, "highest_NQR_line_MHz": 17.0}}}, "structure": {"cell": {"a": 4.763, "c": 10.479}, "sites": [["Ba", "2g", 0, 0.5, 0.2448], ["Pt", "1a", 0, 0, 0], ["Pt", "1b", 0.5, 0.5, 0], ["Pt", "2g", 0, 0.5, 0.6187], ["Zn", "1c", 0.5, 0.5, 0.5], ["In", "1d", 0, 0, 0.5], ["In", "2g", 0, 0.5, 0.8771]], "relaxed_in": "r²SCAN", "starting_structure": "a calculated one from the Alexandria database"}, "ground_state": {"method": "r²SCAN", "program": "dft", "energy_above_hull_meV_per_atom": 50, "magnetic_order": "none"}, "notes_on_the_results": {"notes": ["By Löwdin's projections in the DFT code, Pt1's d orbitals hold 9.17 electrons, and dxy + dx²−y² − (dxz + dyz)/2 − dz² is −0.05, with z along the axis of Vzz; Pt2's d orbitals hold 9.17 electrons, and dxy + dx²−y² − (dxz + dyz)/2 − dz² is −0.05, with z along the axis of Vzz; Pt3's d orbitals hold 9.23 electrons, and dxy + dx²−y² − (dxz + dyz)/2 − dz² is +0.01, with z along the axis of Vzz. These counts move charge from anions to cations, so they compare only between sites with like neighbours, and to about 0.03 electron. A positive imbalance makes Vzz more positive, but uneven p orbitals, which aren't counted, often outweigh it.", "The gradient at Pt1, Pt2 and Pt3 is what is left of large parts that cancel.", "At Ba, Zn, In1 and In2, a coarser mesh of k-points may change the gradient by up to a quarter, or by 0.04 × 10²¹ V/m² where it is small.", "We haven't compared a gradient at Pt1, Pt2 and Pt3 with measurement, so the known error doesn't cover it.", "Where the asymmetry is near 1, Vzz's sign and axis say little."]}, "run_times": {"this_property": ["r²SCAN single point with electric field gradients (10 atoms, 1,620 k-points): 2.6 min on 4 vCPUs (Intel Xeon).", "r²SCAN single point with electric field gradients on a coarser k-mesh as a check (10 atoms, 768 k-points): 66 s on 4 vCPUs (Intel Xeon).", "r²SCAN single point (10 atoms, 384 k-points): 45 s on 4 vCPUs (AMD EPYC).", "Together these used 18 vCPU-minutes."]}}